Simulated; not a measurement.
{"step": "SiH3OC(CH3)(CHC(CH3)(O))* → acac* + SiH3*", "abbreviations": {"acac": "acetylacetonate, C5H7O2"}, "face": "Ru(0001)", "about": "Part of a network of reactions for the thermal atomic layer deposition of Ru on itself. The slab was cut from the crystal at rev-vdW-DF2's lattice (a = 2.711, c = 4.276 Å), and is 6.4 Å thick, with its lowest 50% of atoms held. In rev-vdW-DF2's tests of this slab with Cl, CO and an adatom, a finer k-mesh than the energies' moved an energy of adsorption by up to 0.01 eV (0.5%), a wider cell (where the site was the same) by 0.01 eV (0.6%), and more held layers by 0.07 eV (3.3%), where the percentages are of those energies' mean size.", "method": "Plane-wave PAW DFT in our DFT code. rev-vdW-DF2 made the structures and vibrations, from starts that learned potentials proposed, and r²SCAN+rVV10, optB88-vdW and RPBE are single points on those structures. optB88-vdW is close kin to rev-vdW-DF2, so their agreement shows little, and RPBE has no dispersion, so it binds large fragments too weakly. A star marks what is adsorbed. Each fragment is alone in its cell on a clean face, where a film that grows is crowded and rough. Energies are electronic, with no zero-point energy unless they say so. The slab is Ru64, with its lowest 32 atoms held, in a cell of 1.02 nm² by 25 Å, with a dipole correction. Its k-mesh is 2×2 shifted for structures and 3×3 shifted for energies, which are extrapolated from a Gaussian smearing of 0.2 eV. Each energy had a search for lower electronic states. rev-vdW-DF2's also tested for a magnet, and the other methods have spin only where it found one. Wavenumbers are with the slab held still, so by the reduced mass the stretch of a bond to one of its atoms is too low, by up to about half where that atom is much the lighter. Reactants and products are each at their lowest found, and apart, from runs that aren't among those timed here. For a metal complex that any cycle doses, a whole silane, H2, O2, O3 and N2O, that is only among the forms in which it lands from the gas. Free molecules and solids were relaxed in rev-vdW-DF2 too, in cells and meshes of their own, and each method has one cutoff for them and the slab. Atoms count as bonded within 1.22 times the sum of their covalent radii plus 0.1 Å, and hollows of different stacking aren't told apart.", "search": "The learned potential PET-MAD began 18 scans and 40 guesses with the bonds half made, and refined the lowest, which it also tried at 24 other places. Another learned potential climbed from 32 copies of the lowest tops. DFT tried 4 of the lowest paths, and a lower one may exist. Moves between sites and conformers are taken to be faster than the step. One calculator jumped between all these structures, which is the likely cause of any warning on its trajectory's energy.", "known_errors": ["Against 15 barriers of small molecules on Ru, Rh, Ir and NiAl, derived from measurements (three are those of functionals that match molecular beams, one of them RPBE), the mean absolute error was 0.41 eV (46% of the mean size) in rev-vdW-DF2, 0.50 (55%) in r²SCAN+rVV10, 0.35 (39%) in optB88-vdW and 0.16 (18%) in RPBE. On average rev-vdW-DF2 put the 7 from the gas 0.56 eV (77%) too low, the 5 splittings on the surface 0.29 eV (31%) too low and the 3 recombinations 0.28 eV (22%) too high. In rev-vdW-DF2, 29 differences between them of over 0.2 eV (0.87 on average) were 58% off, and 86% had the right sign. So rev-vdW-DF2 missed our pass mark (0.2 eV and 25%, with differences under 50% off and 85% right in sign). RPBE met it. Trends between faces are barely tested. No measured case had a halogen, a precursor or a large ligand, or was on Mo or a silicide.", "A random 162 steps were searched again on PET-MAD alone, about three times as hard and from another seed. In rev-vdW-DF2 its top was over 0.1 eV lower (about 14% of a typical barrier) in 24, and that much higher in 11. Only 10 of the lower ones were converged saddles that lead to the products, and those were at most 0.5 eV lower.", "As a test of the program alone, VASP made r²SCAN+rVV10 single points on the same structures for 1099 steps of smaller fragments without spin. Its barriers differed from our DFT code's by a mean 0.004 eV (0.6% of their mean size), and by at most 0.03."], "outcome": "On the lowest proposed path DFT couldn't converge this step's saddle, so the barrier is only an estimate, which may be too high or too low. The top is no stationary point: DFT relaxed it with its reacting coordinates held where PET-MAD's path was highest, and with springs on any other bond within the adsorbate that was about to part. ", "in_rev-vdW-DF2": {"apart": {"acac*": "C to 1 Ru (×2); O to 2 Ru (×2); C to 2 Ru", "SiH3*": "Si to 3 Ru; H to 1 Ru (×2)"}, "at_the_top": {"bonds_to_the_slab_Å": {"C5–Ru(s)": [2.47], "O6–Ru(s)": [2.05], "C7–Ru(s)": [2.24], "C9–Ru(s)": [2.28], "O14–Ru(s)": [2.14], "Si15–Ru(s)": [2.31, 2.32, 2.8], "H17–Ru(s)": [1.69], "H18–Ru(s)": [1.69]}, "own_bonds_Å": {"C1–C5": 1.51, "C5–O6": 1.32, "C5–C7": 1.44, "C7–C9": 1.47, "C9–C10": 1.51, "C9–O14": 1.32, "O14–Si15": 2.22, "Si15–H16": 1.49, "Si15–H17": 1.77, "Si15–H18": 1.77}, "bader_charge_e": -0.46, "bader_charges_e": {"C1": 0.01, "C5": 0.63, "O6": -1.05, "C7": -0.13, "C9": 0.57, "C10": 0.01, "O14": -1.12, "Si15": 1.74}, "work_function_eV": {"clean": 5.3, "with_it": 4.26}, "d_band_centre_of_the_bonded_atoms_when_clean_eV": -1.46, "largest_move_of_a_slab_atom_Å": 0.13}}, "notes": ["SiH3OC(CH3)(CHC(CH3)(O))* has no energy, as it relaxed to SiH2OC(CH3)(CHC(CH3)(O))* + H*."], "doubts": ["Some of these results are doubtful; see the notes after them."], "notes_on_the_results": {"doubts": ["On PET-MAD the molecule broke as it landed in 81 of 112 tries, so it probably also has a faster way to split than this one."]}, "run_times": ["a search for a fragment's poses with the learned potential PET-MAD (82 atoms): 1,191 s on 16 vCPUs (AMD EPYC).", "a search for a step's saddles with the learned potential PET-MAD (82 atoms): 1,568 s on 16 vCPUs (AMD EPYC).", "rev-vdW-DF2 search for a saddle and its ends in our DFT code, with the learned potential PET-MAD choosing the steps, 2 runs (82 atoms): 555 to 1,492 s each on 16 vCPUs (AMD EPYC).", "rev-vdW-DF2 relaxation of a slab in our DFT code (64 atoms): 29 s on 16 vCPUs (AMD EPYC).", "rev-vdW-DF2 single point on a slab in our DFT code, with a search for lower electronic states, 3 runs (64 to 82 atoms): 18 to 410 s each on 16 vCPUs (AMD EPYC).", "r²SCAN+rVV10 single point on a slab in our DFT code, with a search for lower electronic states, 2 runs (64 to 82 atoms): 115 to 193 s each on 16 vCPUs (AMD EPYC).", "optB88-vdW single point on a slab in our DFT code, with a search for lower electronic states, 2 runs (64 to 82 atoms): 35 to 98 s each on 16 vCPUs (AMD EPYC).", "RPBE single point on a slab in our DFT code, with a search for lower electronic states, 2 runs (64 to 82 atoms): 31 to 54 s each on 16 vCPUs (AMD EPYC).", "searches for saddles and their ends with a learned potential, and not DFT (82 atoms): 22 s on one shared H100.", "rev-vdW-DF2 force constants of an adsorbate by finite differences in our DFT code, 3 runs (82 atoms): 574 to 988 s each on 16 vCPUs (AMD EPYC)."]}